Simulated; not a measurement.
{"formula": "Mn3Te4", "space_group": "C2/m", "property": "magnetic ground state among collinear orders", "method": {"name": "r²SCAN", "program": "dft", "known_error": "On metals of V to Ni other than oxides and halides in our tests, it told rightly whether a magnet has a net moment or is an antiferromagnet in 82 of 96, made strong magnets' net moments 14% too large on average, and gave moments to 13 of 22 that have no magnetic order. Its competing phases and elements may have used any of our builds. Put on one zero, their energies agreed within 0.13 meV per atom in nine of ten, but about one magnetic run in fifty ended in another state."}, "notes": ["The moments are spins alone, and a site's is that within a sphere whose radius is about 0.4 of its atom's shortest bond.", "A label such as Mn1 counts that element's sites, in the structure's order.", "The values with spin–orbit coupling rest on a further run, with no atom moved and the spins started along c. All the others leave it out.", "The polarisation is averaged over about 0.1 eV.", "Moments that are too large can reverse the polarisation's sign, as they do in iron.", "r²SCAN can give a metal moments that are too large, or that the real one lacks, and can choose the wrong order.", "r²SCAN's large moments on Mn made several metals' volumes over 5% too large in our tests."], "caution": "Some of these results are doubtful; see the notes after them.", "structure": {"cell": {"a": 14.723, "b": 4.103, "c": 7.055, "beta": 120.27}, "sites": [["Mn", "2a", 0, 0, 0], ["Mn", "4i", 0.2626, 0, 0.2422], ["Te", "4i", 0.1168, 0, 0.7866], ["Te", "4i", 0.365, 0, 0.7072]], "relaxed_in": "r²SCAN", "starting_structure": "a calculated one from the Open Quantum Materials Database"}, "values": {"magnetic_order": "ferromagnetic", "kind_of_order_is_decided_in_this_method": false, "net_moment_μB_per_formula_unit": 13.0, "magnetisation_T": 0.82, "site_moments_μB": {"Mn1": 4.3, "Mn2": 4.25, "Te1": -0.09, "Te2": -0.07}, "spin_polarisation_at_fermi_level_percent": 99, "with_spin_orbit": {"sizes_of_spin_moments_μB": {"Mn": 4.27}, "net_spin_moment_μB_per_formula_unit": 13.04}, "without_it_on_the_same_k_points": {"sizes_of_spin_moments_μB": {"Mn": 4.26}, "net_spin_moment_μB_per_formula_unit": 13.01}, "list_of_orders": [{"order": "parallel spins", "energy_meV_per_magnetic_atom": 0}, {"order": "spins opposed in all of the Mn1–Mn2 pairs at 3.35 Å, none of the Mn2–Mn2 pairs at 3.84 Å and all of the Mn1–Mn2 pairs at 5.30 Å", "energy_meV_per_magnetic_atom": 17.1}, {"order": "spins opposed in all of the Mn1–Mn2 pairs at 3.35 Å, all of the Mn2–Mn2 pairs at 3.84 Å and all of the Mn1–Mn2 pairs at 5.30 Å", "energy_meV_per_magnetic_atom": 32}]}, "ground_state": {"method": "r²SCAN", "program": "dft", "energy_above_hull_meV_per_atom": 46}, "notes_on_the_results": {"notes": ["By their coarse meshes of k-points, the list's energies can be several meV off.", "The magnetic order is undecided, since the lowest states are too close to rank with confidence. One of them has a net moment of 3.6 μB per formula unit, and the values are for another.", "This is the lowest state found from 20 collinear starts. The list's distances and energies, per Mn, are from rougher runs with fewer k-points, on the structure relaxed from parallel spins. With the two compared states relaxed and with the full k-points, the best other state lies 0.3 meV per Mn higher. The list leaves out further states, from +34 up.", "The best other state, which lay at +17.1 meV per Mn in the rougher runs, has relaxed into a structure that differs from the ground state's by a strain of up to 1.9% and shifts of up to 0.09 Å. A start with parallel spins that is relaxed from there reaches no clearly lower form.", "The minority spin has a gap of 0.30 eV, with the Fermi level within 0.05 eV of its lower edge."]}}